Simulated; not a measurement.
{"formula": "K3Tb2DyO6", "space_group": "C2/m", "property": "relaxed structure and formation energy", "method": {"name": "r²SCAN", "program": "our DFT code", "known_error": "On compounds of trivalent lanthanides with 4f in the core in our tests, it missed measured volumes by 1.5% and five formation enthalpies by 0.1 eV per atom on average. Its competing phases and elements may have used any of our builds. Put on one zero, their energies agreed within 0.13 meV per atom in nine of ten, but about one magnetic run in fifty ended in another state."}, "notes": ["A learned potential took the relaxation's first steps, and DFT finished it. No distortion of lower symmetry was looked for, except any that an order of spins or orbitals brings, so the crystal may be unstable against one.", "The hull is built from a list of measured and predicted phases of these elements, in the same method. Most of those were relaxed by a learned potential and then loosely by DFT, which in a few left the potential's cell as it was.", "A label such as K1 counts that element's sites, in the structure's order.", "The formation energy is relative to bcc K, hcp Tb (taken without spin, though weak 5d moments would lower that metal by about 20 meV per atom in r²SCAN with 4f frozen), hcp Dy (taken without spin, though weak 5d moments would lower that metal by about 20 meV per atom in r²SCAN with 4f frozen) and O₂ molecules.", "Our list of phases has no other structure of this formula, so none was compared.", "Tb and Dy are calculated as trivalent, with their 4f electrons held in the core, so those moments and levels are left out. Their PAW files are pslibrary's, regenerated with an added f projector that was set by agreement with VASP.", "Holding 4f in the core leaves false steps in formation energy from one lanthanide to the next. In our tests against measurement, and relative to La₂O₃, the sesquioxides in plain r²SCAN are bound too weakly by 0.4 eV for each Pr, 0.25 for Nd and 0.1 for Sm, and too strongly by up to 0.1 for Tb to Er and 0.2 for Tm. Gd's and Lu's, with 4f in the valence, are 0.15 and 0.2 too weak on that scale. The steps are smaller in alloys. The energy above the hull mostly cancels these steps. A frozen 4f shell overstates the lanthanides' contraction. In our r²SCAN tests against measured cells, insulators' volumes were typically 2% too large with Pr or Nd and 1 to 2% too small with Dy to Tm, against 0.5% too large with Y, La or Lu. Tb's filled 4f level can really lie above the anions' bands, and narrow the gap greatly. Tb₂O₃'s measured optical gap is 3.8 eV (quoted by Gillen et al., arXiv:1208.0503), while in our test HSE06 gave 5.1 with Tb's 4f shell frozen.", "The gap in r²SCAN is usually too narrow, unless a real 4f level lies inside it."], "structure": {"cell": {"a": 6.009, "b": 10.407, "c": 6.515, "beta": 107.9}, "sites": [["K", "2a", 0, 0, 0], ["K", "4g", 0, 0.3336, 0], ["Tb", "4h", 0, 0.1667, 0.5], ["Dy", "2d", 0, 0.5, 0.5], ["O", "4i", 0.2306, 0, 0.6869], ["O", "8j", 0.2282, 0.3341, 0.6869]], "relaxed_in": "r²SCAN", "before_relaxation": {"source": "a calculated one from the Alexandria database", "space_group": "C2/m", "cell": {"a": 6.061, "b": 10.497, "c": 6.585, "beta": 107.87}, "sites": [["K", "2a", 0, 0, 0], ["K", "4g", 0, 0.3335, 0], ["Tb", "4h", 0, 0.1667, 0.5], ["Dy", "2d", 0, 0.5, 0.5], ["O", "4i", 0.23, 0, 0.6857], ["O", "8j", 0.2279, 0.334, 0.6858]]}}, "values": {"formation_energy_eV_per_atom": -3.018, "energy_above_hull_meV_per_atom": 0, "band_gap_eV": 4.44, "gap_is_direct": false, "least_direct_gap_eV": 4.57, "density_g_per_cm3": 5.94, "volume_Å3_per_atom": 16.15, "magnetic_order_without_4f_moments": "none", "dimensions_of_bonding": 3, "is_polar": false, "nearest_neighbours_Å": {"Dy–O": 2.31, "Tb–O": 2.32, "K–O": 2.78}, "neighbours": {"K1": "6 O (4 at 2.79 and 2 at 2.80 Å) [KO₆ octahedron, angles 77 to 103°]", "K2": "6 O (2 at 2.78, 2 at 2.79 and 2 at 2.80 Å) [KO₆ octahedron, angles 77 to 103°]", "Tb": "6 O at 2.32 Å [TbO₆ octahedron, angles 82 to 97°]", "Dy": "6 O at 2.31 Å [DyO₆ octahedron, angles 83 to 97°]", "O1": "1 Dy at 2.31 Å, 2 Tb at 2.32 Å and 3 K (2 at 2.78 and 1 at 2.80 Å)", "O2": "1 Dy at 2.31 Å, 2 Tb at 2.32 Å and 3 K (2 at 2.79 and 1 at 2.80 Å)"}, "shortest_distances_of_other_pairs_Å": {"K–K": 3.46, "Tb–Tb": 3.47, "Tb–Dy": 3.47, "K–Dy": 3.69, "K–Tb": 3.69}, "lowest_mixture_of_other_formulas": [{"formula": "KTbO2", "space_group": "R-3m", "share_of_atoms": 0.667, "formation_energy_eV_per_atom": -3.01, "structure_is_by_analogy": true}, {"formula": "KDyO2", "space_group": "R-3m", "share_of_atoms": 0.333, "formation_energy_eV_per_atom": -3.037, "structure_is_from": "the Materials Project"}], "energy_above_that_mixture_meV_per_atom": 0}, "notes_on_the_results": {"notes": ["Through its 6 O, Tb shares edges with 3 Tb and 3 Dy. Through its 6 O, Dy shares edges with 6 Tb. That count leaves out K.", "No moments survive from a start with parallel spins.", "The band gap is indirect, from Γ to the zone-boundary point k = (0, 1, 0). The least direct gap lies at the zone-boundary point k = (0.5, 0.5, −0.5). Here k is in the reciprocal axes of the conventional cell."]}, "run_times": {"relaxation_and_ground_state": ["The learned potential PET-OMat, first guess at the structure, which DFT may not use (12 atoms): 9 s on 4 vCPUs (AMD EPYC).", "Our DFT code, r²SCAN single point, 2 runs (12 atoms): 16 s (48 k-points, spin-polarised) and 28 s (192 k-points) on 4 vCPUs (Intel Xeon).", "Our DFT code, r²SCAN relaxation (12 atoms, 48 k-points, 5 steps): 18 s on 4 vCPUs (Intel Xeon).", "Our DFT code, r²SCAN single point with band energies (12 atoms, 48 k-points, bands at 118 k-points): 15 s on 16 vCPUs (Intel Xeon).", "Our DFT code, r²SCAN single point with band energies, 2 runs (12 atoms, 48 k-points): 17 s (bands at 34 k-points) and 30 s (bands at 63 k-points) on 4 vCPUs (Intel Xeon).", "Together these used 12 vCPU-minutes."]}}